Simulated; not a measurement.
{"formula": "SrCoSi", "space_group": "P4/nmm", "property": "one free layer's structure and bands, and the energy to peel it off the crystal", "method": {"name": "r²SCAN+rVV10", "program": "dft", "known_error": "In our tests its exfoliation energies lay within the wide scatter of measurements for three crystals and 35% under the one measurement for a fourth, and of gapless layers only graphene has been compared, whose work function it put 0.3 eV too low."}, "notes": ["Those differ slightly, which adds to the error of any difference between the runs, and can by itself fail a check.", "The layer's values leave out spin–orbit coupling.", "The layer was relaxed with about 14 Å of vacuum between its images, keeping its symmetry, and wasn't tested for distortions or unstable vibrations. Its cell is converged to about 0.3% by its stress, with any steps made between relaxations in fixed cells.", "The space group and the ground state are the bulk crystal's, as are the sizes of the errors in the later notes, though their warnings about the method hold for the layer too."], "caution": "Some of these results are doubtful; see the notes after them.", "values": {"exfoliation_energy_meV_per_Å2": 56.7, "exfoliation_energy_meV_per_atom": 142, "layer_band_gap_eV": 0.0, "layer_states_at_fermi_level_per_eV_per_atom": 0.85, "layer_work_function_eV": 2.85, "layer_magnetic_order": "none", "layer_thickness_between_outermost_nuclei_Å": 5.28, "layer_strain_when_freed_percent": 0.0, "layer_spacing_in_the_crystal_Å": 8.96, "shortest_contact_between_layers_Å": 4.49}, "structure": {"free_layer": {"layer_group_in_its_standard_setting": "p4/nmm", "cell": {"a": 3.88, "b": 3.88, "gamma": 90.0}, "columns": ["element", "x", "y", "height_Å"], "atoms": [["Sr", 0.5, 0.5, -2.64], ["Sr", 0.0, 0.0, 2.64], ["Co", 0.0, 0.5, 0.0], ["Co", 0.5, 0.0, 0.0], ["Si", 0.0, 0.0, -1.135], ["Si", 0.5, 0.5, 1.135]], "relaxed_in": "r²SCAN+rVV10"}, "bulk_crystal": {"origin_choice": 2, "cell": {"a": 3.88, "c": 8.962}, "sites": [["Sr", "2c", 0.25, 0.25, 0.3017], ["Co", "2a", 0.75, 0.25, 0], ["Si", "2c", 0.25, 0.25, 0.8749]], "relaxed_in": "r²SCAN+rVV10", "starting_structure": "a calculated one, made by putting other elements into a structure from the Materials Project or the Crystallography Open Database and relaxing it with the learned potential PET-OMat"}}, "ground_state": {"method": "r²SCAN+rVV10", "program": "dft", "energy_above_hull_meV_per_atom": 0, "magnetic_order": "none"}, "notes_on_the_results": {"notes": ["The shortest contact between the crystal's layers is Sr–Sr, which may be partly a chemical bond, unlike those in the van der Waals crystals of our tests."]}, "run_times": {"this_property": ["r²SCAN+rVV10 single point, 2 runs (6 atoms): 15 s (196 k-points, cell with vacuum) and 28 s (1,568 k-points) on 4 vCPUs (AMD EPYC).", "r²SCAN+rVV10 single point (6 atoms, 1,568 k-points): 16 s on 16 vCPUs (AMD EPYC).", "r²SCAN+rVV10 single point, 3 runs (6 atoms, 196 k-points, cell with vacuum): from 22 s to 2.5 min (spin-polarised) on 4 vCPUs (AMD EPYC), summing to 5.0 min.", "r²SCAN+rVV10 relaxation in a fixed cell (6 atoms, 196 k-points, cell with vacuum, 5 steps): 8 s on 16 vCPUs (AMD EPYC).", "r²SCAN+rVV10 single point with band energies (6 atoms, 196 k-points, bands at 111 k-points, cell with vacuum): 13 s on 16 vCPUs (AMD EPYC).", "Together these used 33 vCPU-minutes."]}}